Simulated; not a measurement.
{"formula": "Pd4AuBi", "space_group": "C2/m", "property": "Bader charges", "method": {"name": "r²SCAN, with Bader's analysis of the density", "program": "our DFT code", "known_error": "In our tests on over 100 crystals, our DFT code's and VASP's mean charges of an element differed by 0.01 e in the median, and by about 0.3 e at most, in perchlorates, where our DFT code's match a calculation with all the electrons."}, "notes": ["A Bader charge is not an oxidation state: in a salt it's usually smaller, and in an alloy it also counts how the atoms share the space.", "Our own script averages the atoms' charges, and gives any maximum of the density on a bond between two like atoms of a non-metal or metalloid to those atoms.", "Electrons between the atoms, as in an electride, count as an atom's unless the density has a maximum there.", "The values leave out spin–orbit coupling."], "structure": {"cell": {"a": 4.943, "b": 8.676, "c": 4.912, "beta": 105.54}, "sites": [["Pd", "4g", 0, 0.3306, 0], ["Pd", "4h", 0, 0.1648, 0.5], ["Au", "2a", 0, 0, 0], ["Bi", "2d", 0, 0.5, 0.5]], "relaxed_in": "r²SCAN", "starting_structure": "a calculated one from the Alexandria database"}, "values": {"mean_charges_e": {"Pd": -0.12, "Au": -0.25, "Bi": 0.72}, "mean_basin_volumes_Å3": {"Pd": 16.2, "Au": 18.3, "Bi": 18.4}}, "ground_state": {"method": "r²SCAN", "program": "our DFT code", "energy_above_hull_meV_per_atom": 27, "magnetic_order": "none"}, "run_times": {"this_property": ["Our DFT code, r²SCAN single point with Bader charges (6 atoms, 840 k-points): 41 s on 4 vCPUs (AMD EPYC)."]}}